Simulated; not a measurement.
{"material": "amorphous SiO₂/largely crystalline HfO₂ with an oxide layer of 50% Nb and 50% Ta", "family": "dipole layers between amorphous silica and largely crystalline hafnia", "design": {"dopant": "Nb", "codopant": "Ta", "share": 50}, "added_cations_1e14_per_cm2": {"Nb": 3.63, "Ta": 3.63}, "method": "Learned potentials made this structure. NEP89 quenched the two films, and PET-MAD relaxed them, and then, with every mass set to 25 u, melted the middle of the stack at 5000 K, held it at 3200 K for 4.5 ps, cooled it to 1400 K in 9 ps and then to 100 K, and relaxed it. r²SCAN at 500 eV (PAW, Γ point, dipole correction) then relaxed it for up to 12 steps, towards 0.12 eV/Å. Atoms tagged 0 stayed where the potentials put them, and those tagged 2 moved as one body. The undoped stacks' and crystalline oxides' values were calculated beforehand in the DFT code, with the same PAW files. A threshold shift is the vacuum step of a blank, which is the same stack with a layer of HfO₂, less this stack's.", "check_against_measurements": "This method missed its check: for six elements, differences between mean shifts were 0.32 V off, where 0.25 was allowed and predicting no change gives 0.44. That supports a large change's direction, and not its size. The other quantities are unchecked. No measured shift was compared for Nb.", "limits": "There is no silicon channel, gate metal or fixed charge, and the layer was put at the interface by hand. The potentials have no explicit long-range electrostatics. PET-MAD's energies favour large dipoles more than r²SCAN's do, so it probably exaggerates differences between layers. The slab's free faces can set its gap. The melt's height is fixed by an assumed volume for each oxide, which the added thickness mostly repeats.", "note": "This is one small glass. Its step scatters from glass to glass by 0.6 to 1.2 V, depending on the layer, so only the mean of many is a prediction. A state's shares are as the DFT code divides it among the atoms, and another division would give other shares.", "zero_of_the_shifts": "The blank only adds HfO₂ to HfO₂, which should shift nothing, yet its vacuum step lies 0.26 ± 0.05 V from that of the stack with no layer, for an unknown cause. So the zero of these shifts is unsure by about that much, and those from the blank were mostly more negative than the measured ones. This layer's mean shift is negative from the blank and positive from the stack with no layer, so the calculation doesn't show which way it moves a threshold.", "threshold_shift_of_all_cells_V": {"mean": -0.201, "standard_error": 0.067, "cells": 128, "mean_from_the_stack_with_no_layer": 0.063}, "r2SCAN": {"vacuum_step_hafnia_less_silica_eV": -1.435, "slab_gap_eV": 3.179, "highest_filled_state_shares": {"O": 0.96, "Si": 0.0, "Hf": 0.04, "Ta": 0.0, "Nb": 0.0}, "lowest_empty_state_shares": {"O": 0.33, "Si": 0.01, "Hf": 0.01, "Ta": 0.1, "Nb": 0.55}, "threshold_shift_V": -0.488, "largest_force_left_eV_per_angstrom": 0.102, "dopants": {"Nb": {"effective_coordination_number": 4.22, "oxygen_bond_angstrom": 1.882, "share_of_its_oxygens_on_Si": 0.12, "share_of_its_oxygens_on_Hf": 0.5}, "Ta": {"effective_coordination_number": 5.04, "oxygen_bond_angstrom": 1.937, "share_of_its_oxygens_on_Si": 0.3, "share_of_its_oxygens_on_Hf": 0.45}}, "Si_O_Si_bridges": 44, "oxygens_on_one_Si": 8, "O_O_bonds": 0}, "structure_from_the_learned_potentials": {"cell_angstrom": [10.5, 10.5, 30.0], "elements": "O O O O O Si O Si O O O O Si O Si O Si O Si O O O O Si O Si Si Si O Si O O O Si O Si Si O Si Si O O Si O O Si O Si O O O O O O O Si Si O O O O Si O O O O O O Si O O Si O O O O Hf O Hf Hf Hf Hf O O O O O O O Hf O O O O O O Hf O Hf Hf O O O O O O Hf O O O O Hf O Hf O O O Hf O Hf O O O O Hf O O O O O Hf Hf Hf O O Hf Hf O O Hf O Hf Hf Hf O O Ta O O O O O Nb Nb Nb O O Ta O O O O O O O Ta O Nb O Ta O O", "tags": "1110100010101001100111111110100100011111110100100011001110100000010000101121112222212122212111212212111121221121212122222211221222121111121121121111111111111111111111111111", "positions_angstrom": [[4.046, 1.926, 10.259], [2.57, 7.801, 10.076], [5.646, 5.986, 11.543], [7.817, 4.798, 8.097], [0.504, 5.4, 18.799], [1.522, 1.25, 6.347], [5.402, 3.393, 7.84], [4.64, 0.647, 6.478], [6.017, 10.123, 13.096], [2.52, 8.545, 5.527], [4.06, 4.726, 9.86], [1.077, 5.396, 6.827], [4.441, 0.507, 9.56], [9.558, 6.74, 8.059], [8.636, 4.002, 6.941], [9.517, 0.906, 9.377], [2.825, 7.689, 11.682], [3.071, 0.876, 6.233], [10.462, 2.067, 8.7], [3.996, 8.631, 12.324], [3.711, 2.971, 18.871], [7.546, 6.731, 9.81], [5.732, 1.539, 17.184], [9.581, 5.359, 11.64], [7.32, 2.5, 15.231], [0.009, 8.232, 12.192], [6.362, 1.266, 15.701], [1.106, 8.886, 6.244], [8.122, 5.796, 12.229], [4.436, 5.568, 5.845], [0.708, 10.421, 5.784], [0.587, 2.914, 9.925], [4.964, 9.688, 5.844], [10.241, 6.297, 6.639], [1.336, 2.779, 5.741], [6.599, 9.806, 11.611], [4.295, 5.136, 11.409], [7.883, 0.24, 11.346], [3.568, 2.372, 11.758], [9.424, 0.337, 10.904], [0.673, 3.513, 15.992], [9.442, 4.954, 10.085], [2.011, 4.146, 6.373], [10.08, 9.359, 11.105], [1.316, 8.785, 7.871], [4.153, 4.334, 8.325], [3.098, 6.109, 11.905], [5.995, 3.208, 6.316], [0.04, 7.7, 5.861], [4.352, 5.691, 7.466], [10.422, 6.727, 11.618], [10.238, 1.584, 14.637], [7.597, 3.036, 6.21], [9.241, 5.176, 5.972], [3.036, 10.207, 9.436], [0.5, 2.78, 11.534], [7.059, 6.694, 11.356], [9.753, 3.099, 7.682], [7.017, 8.252, 11.735], [5.626, 4.54, 5.451], [3.855, 8.33, 7.766], [4.02, 8.399, 6.136], [4.667, 7.1, 5.4], [5.421, 1.825, 5.712], [1.115, 1.322, 7.892], [5.523, 10.18, 10.45], [2.792, 3.655, 7.727], [5.012, 0.698, 8.062], [2.661, 8.774, 8.788], [3.067, 4.83, 5.331], [4.375, 3.714, 12.187], [8.626, 5.834, 9.027], [0.532, 0.252, 19.156], [5.859, 0.192, 21.028], [2.278, 2.027, 24.667], [5.793, 4.43, 18.033], [4.146, 9.581, 20.566], [2.51, 8.348, 20.478], [7.527, 8.425, 24.24], [2.276, 5.839, 23.145], [0.527, 8.426, 24.243], [0.527, 3.174, 24.242], [7.527, 6.952, 22.852], [0.11, 9.386, 16.046], [0.526, 9.676, 22.658], [9.311, 3.026, 20.831], [0.528, 1.703, 22.852], [5.778, 7.28, 24.666], [0.528, 4.426, 22.66], [7.565, 4.096, 20.612], [9.275, 9.719, 24.614], [2.257, 0.022, 14.508], [2.13, 5.627, 20.918], [9.174, 0.313, 20.995], [9.276, 2.027, 24.666], [5.646, 8.255, 20.158], [4.028, 8.425, 24.243], [7.526, 1.702, 22.852], [9.354, 1.552, 19.339], [5.776, 5.838, 23.144], [3.998, 8.766, 15.223], [2.262, 3.061, 20.864], [5.833, 5.559, 20.973], [9.163, 8.285, 20.742], [2.276, 7.278, 24.669], [5.614, 9.366, 17.441], [5.776, 0.589, 23.142], [9.277, 7.278, 24.668], [5.363, 6.777, 17.041], [0.483, 7.985, 19.102], [4.025, 4.424, 22.661], [0.567, 9.375, 20.558], [7.526, 9.676, 22.656], [2.194, 6.897, 19.035], [4.025, 9.675, 22.659], [9.004, 4.455, 16.623], [2.274, 9.72, 24.617], [2.276, 0.59, 23.143], [0.527, 6.953, 22.853], [9.277, 0.59, 23.141], [5.777, 2.029, 24.667], [5.776, 4.47, 24.619], [7.975, 10.391, 18.721], [3.97, 5.916, 19.219], [7.527, 3.174, 24.243], [4.027, 1.702, 22.853], [3.82, 0.24, 18.931], [4.026, 6.951, 22.856], [7.524, 4.426, 22.659], [2.274, 4.469, 24.619], [7.469, 9.421, 20.509], [9.277, 5.839, 23.144], [5.962, 6.454, 18.98], [5.636, 3.121, 20.569], [0.531, 2.756, 19.022], [2.186, 1.595, 19.369], [3.892, 4.356, 20.562], [9.276, 4.468, 24.616], [2.293, 0.347, 21.03], [3.763, 10.096, 16.989], [5.777, 9.72, 24.616], [0.533, 4.167, 20.547], [9.322, 6.805, 19.308], [4.027, 3.174, 24.244], [10.268, 4.045, 12.29], [2.192, 6.044, 16.969], [9.193, 2.767, 15.851], [7.562, 2.59, 19.091], [10.191, 1.41, 11.853], [7.625, 7.887, 18.658], [7.926, 8.04, 15.818], [0.191, 6.189, 14.994], [9.723, 7.807, 15.433], [0.941, 0.542, 15.618], [3.812, 6.932, 16.063], [3.938, 5.938, 14.668], [2.143, 0.955, 17.053], [4.206, 10.013, 13.643], [9.419, 5.578, 21.008], [9.688, 8.374, 13.577], [7.749, 5.454, 19.154], [4.924, 0.682, 15.154], [3.825, 1.062, 12.654], [2.994, 8.402, 17.65], [9.445, 1.588, 17.186], [5.643, 2.77, 18.615], [7.454, 0.073, 15.816], [7.365, 9.294, 17.228], [2.02, 2.725, 12.018], [0.393, 5.231, 16.658], [1.586, 8.331, 12.512], [9.775, 6.891, 17.177]]}, "structure_after_r2SCAN": {"cell_angstrom": [10.5, 10.5, 30.0], "elements": "O O O O O Si O Si O O O O Si O Si O Si O Si O O O O Si O Si Si Si O Si O O O Si O Si Si O Si Si O O Si O O Si O Si O O O O O O O Si Si O O O O Si O O O O O O Si O O Si O O O O Hf O Hf Hf Hf Hf O O O O O O O Hf O O O O O O Hf O Hf Hf O O O O O O Hf O O O O Hf O Hf O O O Hf O Hf O O O O Hf O O O O O Hf Hf Hf O O Hf Hf O O Hf O Hf Hf Hf O O Ta O O O O O Nb Nb Nb O O Ta O O O O O O O Ta O Nb O Ta O O", "tags": "1110100010101001100111111110100100011111110100100011001110100000010000101121112222212122212111212212111121221121212122222211221222121111121121121111111111111111111111111111", "positions_angstrom": [[4.056, 1.908, 10.295], [2.641, 7.854, 10.118], [5.664, 5.939, 11.514], [7.817, 4.798, 8.097], [0.764, 5.618, 18.904], [1.522, 1.25, 6.347], [5.402, 3.393, 7.84], [4.64, 0.647, 6.478], [6.134, 10.187, 13.066], [2.52, 8.545, 5.527], [4.02, 4.733, 9.86], [1.077, 5.396, 6.827], [4.422, 0.501, 9.555], [9.558, 6.74, 8.059], [8.636, 4.002, 6.941], [9.542, 0.886, 9.359], [2.887, 7.77, 11.736], [3.071, 0.876, 6.233], [10.462, 2.067, 8.7], [4.027, 8.708, 12.446], [3.953, 3.21, 18.968], [7.546, 6.728, 9.806], [5.936, 1.804, 17.191], [9.602, 5.38, 11.653], [7.6, 2.682, 15.285], [0.043, 8.261, 12.241], [6.604, 1.466, 15.742], [1.106, 8.886, 6.244], [8.132, 5.797, 12.226], [4.436, 5.568, 5.845], [0.708, 10.421, 5.784], [0.562, 2.914, 9.935], [4.964, 9.688, 5.844], [10.241, 6.297, 6.639], [1.336, 2.779, 5.741], [6.597, 9.788, 11.563], [4.275, 5.156, 11.408], [7.868, 0.201, 11.217], [3.559, 2.369, 11.784], [9.427, 0.319, 10.881], [0.914, 3.761, 16.024], [9.477, 5.002, 10.092], [2.011, 4.146, 6.373], [10.09, 9.351, 11.125], [1.316, 8.785, 7.871], [4.153, 4.334, 8.325], [3.145, 6.182, 11.952], [5.995, 3.208, 6.316], [0.04, 7.7, 5.861], [4.352, 5.691, 7.466], [10.448, 6.741, 11.71], [10.522, 1.793, 14.714], [7.597, 3.036, 6.21], [9.241, 5.176, 5.972], [3.005, 10.236, 9.395], [0.475, 2.764, 11.543], [7.06, 6.679, 11.351], [9.753, 3.099, 7.682], [6.981, 8.232, 11.732], [5.626, 4.54, 5.451], [3.855, 8.33, 7.766], [4.02, 8.399, 6.136], [4.667, 7.1, 5.4], [5.421, 1.825, 5.712], [1.115, 1.322, 7.892], [5.476, 10.127, 10.437], [2.792, 3.655, 7.727], [5.012, 0.698, 8.062], [2.661, 8.774, 8.788], [3.067, 4.83, 5.331], [4.317, 3.742, 12.197], [8.626, 5.834, 9.027], [0.786, 0.466, 19.263], [6.125, 0.404, 21.128], [2.542, 2.232, 24.773], [6.05, 4.64, 18.149], [4.403, 9.811, 20.67], [2.777, 8.568, 20.576], [7.792, 8.63, 24.346], [2.54, 6.043, 23.25], [0.792, 8.631, 24.348], [0.792, 3.379, 24.348], [7.792, 7.156, 22.958], [0.261, 9.588, 16.131], [0.791, 9.881, 22.763], [9.552, 3.238, 20.922], [0.792, 1.908, 22.958], [6.043, 7.485, 24.772], [0.792, 4.631, 22.765], [7.792, 4.282, 20.71], [9.54, 9.924, 24.719], [2.491, 0.129, 14.731], [2.387, 5.839, 21.024], [9.44, 0.528, 21.093], [9.541, 2.232, 24.772], [5.885, 8.469, 20.273], [4.292, 8.629, 24.349], [7.791, 1.907, 22.958], [9.606, 1.767, 19.432], [6.041, 6.043, 23.25], [4.267, 8.915, 15.347], [2.516, 3.272, 20.972], [6.08, 5.749, 21.077], [9.419, 8.498, 20.858], [2.541, 7.483, 24.774], [5.847, 9.632, 17.577], [6.041, 0.794, 23.247], [9.542, 7.483, 24.773], [5.66, 7.005, 17.162], [0.739, 8.194, 19.223], [4.29, 4.629, 22.767], [0.821, 9.593, 20.664], [7.791, 9.88, 22.762], [2.451, 7.107, 19.165], [4.29, 9.879, 22.764], [9.282, 4.62, 16.797], [2.539, 9.924, 24.722], [2.541, 0.794, 23.248], [0.792, 7.158, 22.959], [9.542, 0.795, 23.247], [6.041, 2.234, 24.772], [6.041, 4.675, 24.724], [8.251, 10.6, 18.819], [4.228, 6.13, 19.328], [7.791, 3.379, 24.348], [4.292, 1.907, 22.959], [4.078, 0.474, 19.018], [4.291, 7.156, 22.962], [7.789, 4.63, 22.765], [2.538, 4.674, 24.725], [7.727, 9.634, 20.619], [9.542, 6.044, 23.249], [6.216, 6.669, 19.1], [5.878, 3.309, 20.655], [0.781, 2.976, 19.122], [2.442, 1.817, 19.47], [4.151, 4.562, 20.664], [9.541, 4.673, 24.721], [2.559, 0.563, 21.13], [3.982, 10.288, 17.082], [6.042, 9.925, 24.721], [0.78, 4.38, 20.656], [9.567, 7.025, 19.424], [4.292, 3.379, 24.349], [10.276, 4.052, 12.293], [2.462, 6.242, 17.08], [9.46, 2.976, 15.929], [7.799, 2.784, 19.172], [10.13, 1.415, 11.856], [7.863, 8.115, 18.797], [8.122, 8.215, 15.964], [0.432, 6.412, 15.114], [9.907, 7.998, 15.524], [1.142, 0.741, 15.77], [4.097, 7.094, 16.188], [4.266, 6.104, 14.8], [2.367, 1.164, 17.182], [4.378, 10.107, 13.735], [9.698, 5.799, 21.112], [9.761, 8.451, 13.644], [8.0, 5.668, 19.283], [5.201, 0.84, 15.149], [3.884, 1.117, 12.732], [3.256, 8.608, 17.772], [9.757, 1.775, 17.245], [5.877, 2.971, 18.687], [7.686, 0.268, 15.923], [7.595, 9.502, 17.344], [1.994, 2.652, 12.019], [0.656, 5.451, 16.777], [1.62, 8.4, 12.522], [10.003, 7.09, 17.279]]}, "run_times": ["melt and quench of 2 cells with the learned potential PET-MAD, 64 runs (172 atoms): 2,566 to 5,999 s each on 4 vCPUs (AMD EPYC, Intel Xeon).", "r²SCAN relaxation, 128 runs (172 atoms): 135 to 1,030 s each on 16 vCPUs (AMD EPYC, Intel Xeon).", "HSE06 single point, 4 runs (172 atoms): 442 to 1,088 s each on 16 vCPUs (AMD EPYC, Intel Xeon)."]}